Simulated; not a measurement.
{"formula": "K2FeF4", "space_group": "I4/mmm", "property": "magnetic ordering temperature, exchange couplings and magnons", "method": {"name": "r²SCAN+U (U = 2.5 eV on Fe) fit to collinear orders' energies, with a classical Monte Carlo", "program": "The DFT code and UppASD 6.0.2", "known_error": "On oxides and fluorides with a U it was mostly too low, and came within a quarter of the measured ordering temperature for 7 of 9 in our first test but only 1 of 11 in a second, where it gave 0.1 to 2 times the measured one, and it was far too high for a ferromagnetic iodide."}, "notes": ["The couplings are from the energies of collinear orders, with the relaxed crystal held. 14 runs were made, in cells of up to 28 atoms. The k-meshes have 24 to 60 points.", "The Curie–Weiss temperature is much rougher than an ordering temperature, and can have the wrong sign where couplings compete.", "A coupling's neighbours are the number of such pairs that an atom of its first site has, on average.", "With the same couplings, quantum spins S would have mean-field and Curie–Weiss temperatures (S + 1)/S times as large as these classical ones.", "With a U the couplings and magnons may still be too strong. Classical spins order too low, which can hide that in the temperature.", "The remaining notes are on the crystal's structure and ground state.", "In our tests on five chlorides and bromides, the gap in r²SCAN with a U was up to 1.5 eV too narrow. We have tested no fluoride, whose gap may be several eV too narrow.", "r²SCAN+U can choose the wrong magnetic order, or give one to a crystal that really has none."], "caution": "Some of these results are doubtful; see the notes after them.", "values": {"neel_temperature_K": 45, "mean_field_temperature_K": 109, "curie_weiss_temperature_K": -112, "model_keeps_the_order": true, "magnon_bandwidth_meV": 14, "fastest_magnon_speed_km_per_s": 6.3, "mean_spins_with_what_they_induce_μB": {"Fe": 4.0}, "chief_couplings": [{"pair": "Fe–Fe", "distance_Å": 4.18, "neighbours": 4, "spins": "opposed", "J_meV": -7.14}, {"pair": "Fe–Fe", "distance_Å": 5.9, "neighbours": 4, "spins": "parallel", "J_meV": -0.08}, {"pair": "Fe–Fe", "distance_Å": 7.07, "neighbours": 8, "spins": "half opposed", "J_meV": 0.0}, {"pair": "Fe–Fe", "distance_Å": 8.35, "neighbours": 4, "spins": "parallel", "J_meV": -0.02}]}, "measured": ["Measured: Néel temperature 67.2 K.", "Measured: Néel temperature 63 K (neutron diffraction).", "Measured: Néel temperature 67 K."], "structure": {"cell": {"a": 4.175, "c": 12.849}, "sites": [["K", "4e", 0, 0, 0.3584], ["Fe", "2a", 0, 0, 0], ["F", "4c", 0, 0.5, 0], ["F", "4e", 0, 0, 0.1565]], "relaxed_in": "r²SCAN+U (U = 2.5 eV on Fe)", "starting_structure": "a calculated one from the Materials Cloud three-dimensional crystals database, as copied in the data set Massive Atomic Diversity"}, "ground_state": {"method": "r²SCAN+U", "program": "dft", "energy_above_hull_meV_per_atom": 0, "magnetic_order": "antiferromagnetic"}, "notes_on_the_results": {"notes": ["They are fitted to E = −Σ J e·e over pairs of unit vectors, so a positive J favours parallel spins. There are 4 couplings, out to 8.4 Å, which take in those of longer bonds. The fit misses the energies by 0.00 meV per spin, where those energies span 29 meV per spin.", "All of one atom's couplings add up to: Fe +28.2 meV. In such a sum each counts as positive where it favours this order. In the model, parallel spins lie 29 meV per spin above this order, with the structure held.", "In the model this order is stable against every small turn, so no spiral, canting or other order lies lower.", "In one direction its order has next to no stiffness, since its layers or chains are hardly coupled or since couplings cancel, and a lone layer or chain of such spins never quite orders. So the Monte Carlo's figure is only an estimate: the temperature at which the order spreads across the finite sample that was simulated, or across one of its layers. Whether and where the real crystal orders would depend on its anisotropy and on quantum fluctuations, which are left out.", "The magnons are from linear spin-wave theory without anisotropy. The long waves' speed in the slowest direction couldn't be settled."]}, "run_times": {"this_property": ["r²SCAN+U single point, 10 runs (spin-polarised): from 15 s (14 atoms, 50 k-points) to 39 s (28 atoms, 24 k-points) on 4 vCPUs (AMD EPYC), summing to 4.2 min.", "r²SCAN+U single point, 4 runs (28 atoms, spin-polarised): from 9 s to 16 s (both of those: 24 k-points) on 16 vCPUs (AMD EPYC), summing to 50 s.", "UppASD, classical Heisenberg Monte Carlo temperature scan with the model's ground state and spin waves (2 spins and 20 couplings per cell, supercells of some thousands of spins): 35 s on 16 vCPUs (AMD EPYC).", "Together these used 39 vCPU-minutes."]}}